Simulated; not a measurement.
{"series": "a molecule that passivates one dangling bond and frees an H atom (at H100, a dangling bond on In, backed by two As and one O) in a stack of HfO₂ on In-terminated InAs(001), by the molecule", "what_changes": "the molecule", "about": "These values are gathered from the members' own records, and the series may have further members that aren't given here. A pair of members is compared in the methods that have both. The methods disagree on it if two put it in opposite orders, each by more than any stated margin, and it's otherwise too close to tell if one is within that margin. Signs are counted likewise. A percentage is null where the mean size is within the margin. Agreement between methods doesn't show that they're right.", "quantities": [{"quantity": "the barrier from the start, in eV", "methods_and_checks": ["Plane-wave PAW DFT, with waves that fade out about a cutoff of 510 eV and end at 561, the one k-point (¼, ¼, ¼) and 0.01 eV of Gaussian smearing. A learned potential proposed each route, and r²SCAN and HSE06 each relaxed its ends and its elastic band, unless a member's note says otherwise. The other hybrids are single points on HSE06's path, and the other functionals on r²SCAN's. Each member has its own lowest route, so the partner atoms can differ, as well as what the series changes. A route has a start and an end. Each is this route's own local minimum, with the reactants or the products side by side, and their lowest form can lie well under it. A site alone was relaxed once from the clean stack's structure, with no search for lower forms. Against 10 measured activation energies of H₂'s reaction with dangling bonds and of the H's loss, with zero-point terms, HSE06 was 0.35 eV off on average (16% of their size). That missed our marks, but beat predicting no change between like cases. The others' mean misses were: HISS 0.36 eV (17%), r²SCAN 0.39 eV (18%). At the Si and Ge of a channel, its barriers counted from H₂ in the gas were on average 0.33 eV too low (21%), and its energies to free an H atom 0.48 eV too high (18%). Some of the measured barriers count from H₂ dissolved in the oxide, which could move that first error by 0.1 eV (6%) either way. Those are all in Si, SiGe, SiC or SiO₂, and no other material's, passivant's or step's energy was checked."], "members": [{"member": "HCl", "note": "In HSE06 and r²SCAN the H that is given off ends bonded to In88 and Hf215, and not as a free atom. In HSE06 the program warned that an end may lie above its minimum, which would make the barrier from it too low. In r²SCAN the start lies under 0.03 eV below the top, and so is hardly a minimum. The two paths differ in whether In87–Cl228 changes, so some of the functionals' spread may come from that.", "HSE06": 0.09, "HISS": 0.11, "LC-ωPBE": 0.14, "r²SCAN": 0.02, "r²SCAN+rVV10": 0.02, "RPBE": 0.04}, {"member": "H₂", "note": "In HSE06 and r²SCAN the H that is given off ends bonded to In87, and not as a free atom. In r²SCAN the program warned that an end may lie above its minimum, which would make the barrier from it too low. In r²SCAN the path dips at least 0.05 eV under its end on that side of the top, so the barrier from that dip is higher.", "HSE06": 1.43, "HISS": 1.48, "LC-ωPBE": 1.42, "r²SCAN": 1.3, "r²SCAN+rVV10": 1.28, "RPBE": 1.35}], "agreement": {"margin": 0.05, "all methods": {"on_each_member's_sign": {"agree": 1, "disagree": 0, "too_close_to_tell": 1}, "on_each_pair's_order": {"agree": 1, "disagree": 0}}, "HISS against HSE06": {"on_each_member's_sign": {"agree": 2, "disagree": 0}, "on_each_pair's_order": {"agree": 1, "disagree": 0}, "mean_difference": 0.035, "mean_absolute_difference_as_percent_of_the_mean_size": 4.6, "mean_absolute_difference_in_changes_between_members_as_percent_of_their_mean_size": 2.2}, "LC-ωPBE against HSE06": {"on_each_member's_sign": {"agree": 2, "disagree": 0}, "on_each_pair's_order": {"agree": 1, "disagree": 0}, "mean_difference": 0.02, "mean_absolute_difference_as_percent_of_the_mean_size": 3.9, "mean_absolute_difference_in_changes_between_members_as_percent_of_their_mean_size": 4.5}, "r²SCAN against HSE06": {"on_each_member's_sign": {"agree": 1, "disagree": 0, "too_close_to_tell": 1}, "on_each_pair's_order": {"agree": 1, "disagree": 0}, "mean_difference": -0.1, "mean_absolute_difference_as_percent_of_the_mean_size": 13.2, "mean_absolute_difference_in_changes_between_members_as_percent_of_their_mean_size": 4.5}, "r²SCAN+rVV10 against HSE06": {"on_each_member's_sign": {"agree": 1, "disagree": 0, "too_close_to_tell": 1}, "on_each_pair's_order": {"agree": 1, "disagree": 0}, "mean_difference": -0.11, "mean_absolute_difference_as_percent_of_the_mean_size": 14.5, "mean_absolute_difference_in_changes_between_members_as_percent_of_their_mean_size": 6.0}, "RPBE against HSE06": {"on_each_member's_sign": {"agree": 1, "disagree": 0, "too_close_to_tell": 1}, "on_each_pair's_order": {"agree": 1, "disagree": 0}, "mean_difference": -0.065, "mean_absolute_difference_as_percent_of_the_mean_size": 8.6, "mean_absolute_difference_in_changes_between_members_as_percent_of_their_mean_size": 2.2}}}, {"quantity": "the top's height over the separated reactants, with the site neutral, any molecule in the gas and any carrier at the band edge of InAs, in eV", "methods_and_checks": ["Plane-wave PAW DFT, with waves that fade out about a cutoff of 510 eV and end at 561, the one k-point (¼, ¼, ¼) and 0.01 eV of Gaussian smearing. A learned potential proposed each route, and r²SCAN and HSE06 each relaxed its ends and its elastic band, unless a member's note says otherwise. The other hybrids are single points on HSE06's path, and the other functionals on r²SCAN's. Each member has its own lowest route, so the partner atoms can differ, as well as what the series changes. A route has a start and an end. Each is this route's own local minimum, with the reactants or the products side by side, and their lowest form can lie well under it. A site alone was relaxed once from the clean stack's structure, with no search for lower forms. Against 10 measured activation energies of H₂'s reaction with dangling bonds and of the H's loss, with zero-point terms, HSE06 was 0.35 eV off on average (16% of their size). That missed our marks, but beat predicting no change between like cases. The others' mean misses were: HISS 0.36 eV (17%), r²SCAN 0.39 eV (18%). At the Si and Ge of a channel, its barriers counted from H₂ in the gas were on average 0.33 eV too low (21%), and its energies to free an H atom 0.48 eV too high (18%). Some of the measured barriers count from H₂ dissolved in the oxide, which could move that first error by 0.1 eV (6%) either way. Those are all in Si, SiGe, SiC or SiO₂, and no other material's, passivant's or step's energy was checked."], "members": [{"member": "HCl", "note": "In HSE06 and r²SCAN the H that is given off ends bonded to In88 and Hf215, and not as a free atom. In HSE06 the program warned that an end may lie above its minimum, which would make the barrier from it too low. In r²SCAN the start lies under 0.03 eV below the top, and so is hardly a minimum. The two paths differ in whether In87–Cl228 changes, so some of the functionals' spread may come from that.", "HSE06": 1.15, "HISS": 1.06, "LC-ωPBE": 1.06, "r²SCAN": 0.76, "r²SCAN+rVV10": 0.41, "RPBE": 1.8}, {"member": "H₂", "note": "In HSE06 and r²SCAN the H that is given off ends bonded to In87, and not as a free atom. In r²SCAN the program warned that an end may lie above its minimum, which would make the barrier from it too low. In r²SCAN the path dips at least 0.05 eV under its end on that side of the top, so the barrier from that dip is higher.", "HSE06": 1.66, "HISS": 1.66, "LC-ωPBE": 1.61, "r²SCAN": 1.47, "r²SCAN+rVV10": 1.35, "RPBE": 1.84}, {"member": "NH₃", "note": "In HSE06 and r²SCAN the H that is given off ends bonded to As76 and In87, and not as a free atom. In r²SCAN another route's start, with the reactants placed otherwise, lies 0.06 eV under this one's, so the barrier from there is that much higher. The two paths differ in whether In88–O95 changes, so some of the functionals' spread may come from that.", "HSE06": 2.08, "HISS": 2.03, "LC-ωPBE": 1.86, "r²SCAN": 1.68, "r²SCAN+rVV10": 1.38, "RPBE": 2.62}], "agreement": {"margin": 0.05, "all methods": {"on_each_member's_sign": {"agree": 3, "disagree": 0}, "on_each_pair's_order": {"agree": 1, "disagree": 0, "too_close_to_tell": 2}}, "HISS against HSE06": {"on_each_member's_sign": {"agree": 3, "disagree": 0}, "on_each_pair's_order": {"agree": 3, "disagree": 0}, "mean_difference": -0.0467, "mean_absolute_difference_as_percent_of_the_mean_size": 2.9, "mean_absolute_difference_in_changes_between_members_as_percent_of_their_mean_size": 9.7}, "LC-ωPBE against HSE06": {"on_each_member's_sign": {"agree": 3, "disagree": 0}, "on_each_pair's_order": {"agree": 3, "disagree": 0}, "mean_difference": -0.12, "mean_absolute_difference_as_percent_of_the_mean_size": 7.4, "mean_absolute_difference_in_changes_between_members_as_percent_of_their_mean_size": 18.3}, "r²SCAN against HSE06": {"on_each_member's_sign": {"agree": 3, "disagree": 0}, "on_each_pair's_order": {"agree": 3, "disagree": 0}, "mean_difference": -0.327, "mean_absolute_difference_as_percent_of_the_mean_size": 20.0, "mean_absolute_difference_in_changes_between_members_as_percent_of_their_mean_size": 22.6}, "r²SCAN+rVV10 against HSE06": {"on_each_member's_sign": {"agree": 3, "disagree": 0}, "on_each_pair's_order": {"agree": 2, "disagree": 0, "too_close_to_tell": 1}, "mean_difference": -0.583, "mean_absolute_difference_as_percent_of_the_mean_size": 35.8, "mean_absolute_difference_in_changes_between_members_as_percent_of_their_mean_size": 46.2}, "RPBE against HSE06": {"on_each_member's_sign": {"agree": 3, "disagree": 0}, "on_each_pair's_order": {"agree": 2, "disagree": 0, "too_close_to_tell": 1}, "mean_difference": 0.457, "mean_absolute_difference_as_percent_of_the_mean_size": 28.0, "mean_absolute_difference_in_changes_between_members_as_percent_of_their_mean_size": 50.5}}}, {"quantity": "the reaction energy between the separated reactants and products, in eV", "methods_and_checks": ["Plane-wave PAW DFT, with waves that fade out about a cutoff of 510 eV and end at 561, the one k-point (¼, ¼, ¼) and 0.01 eV of Gaussian smearing. A learned potential proposed each route, and r²SCAN and HSE06 each relaxed its ends and its elastic band, unless a member's note says otherwise. The other hybrids are single points on HSE06's path, and the other functionals on r²SCAN's. Each member has its own lowest route, so the partner atoms can differ, as well as what the series changes. A route has a start and an end. Each is this route's own local minimum, with the reactants or the products side by side, and their lowest form can lie well under it. A site alone was relaxed once from the clean stack's structure, with no search for lower forms. Against 10 measured activation energies of H₂'s reaction with dangling bonds and of the H's loss, with zero-point terms, HSE06 was 0.35 eV off on average (16% of their size). That missed our marks, but beat predicting no change between like cases. The others' mean misses were: HISS 0.36 eV (17%), r²SCAN 0.39 eV (18%). At the Si and Ge of a channel, its barriers counted from H₂ in the gas were on average 0.33 eV too low (21%), and its energies to free an H atom 0.48 eV too high (18%). Some of the measured barriers count from H₂ dissolved in the oxide, which could move that first error by 0.1 eV (6%) either way. Those are all in Si, SiGe, SiC or SiO₂, and no other material's, passivant's or step's energy was checked."], "members": [{"member": "HCl", "note": "In HSE06 and r²SCAN the H that is given off ends bonded to In88 and Hf215, and not as a free atom. In HSE06 the program warned that an end may lie above its minimum, which would make the barrier from it too low. In r²SCAN the start lies under 0.03 eV below the top, and so is hardly a minimum. The two paths differ in whether In87–Cl228 changes, so some of the functionals' spread may come from that.", "HSE06": 1.22, "HISS": 1.0, "LC-ωPBE": 0.85, "r²SCAN": 1.04, "r²SCAN+rVV10": 0.76, "RPBE": 1.89}, {"member": "H₂", "note": "In HSE06 and r²SCAN the H that is given off ends bonded to In87, and not as a free atom. In r²SCAN the program warned that an end may lie above its minimum, which would make the barrier from it too low. In r²SCAN the path dips at least 0.05 eV under its end on that side of the top, so the barrier from that dip is higher.", "HSE06": 1.95, "HISS": 1.83, "LC-ωPBE": 1.64, "r²SCAN": 2.03, "r²SCAN+rVV10": 1.98, "RPBE": 2.3}], "agreement": {"margin": 0.05, "all methods": {"on_each_member's_sign": {"agree": 2, "disagree": 0}, "on_each_pair's_order": {"agree": 1, "disagree": 0}}, "HISS against HSE06": {"on_each_member's_sign": {"agree": 2, "disagree": 0}, "on_each_pair's_order": {"agree": 1, "disagree": 0}, "mean_difference": -0.17, "mean_absolute_difference_as_percent_of_the_mean_size": 10.7, "mean_absolute_difference_in_changes_between_members_as_percent_of_their_mean_size": 13.7}, "LC-ωPBE against HSE06": {"on_each_member's_sign": {"agree": 2, "disagree": 0}, "on_each_pair's_order": {"agree": 1, "disagree": 0}, "mean_difference": -0.34, "mean_absolute_difference_as_percent_of_the_mean_size": 21.5, "mean_absolute_difference_in_changes_between_members_as_percent_of_their_mean_size": 8.2}, "r²SCAN against HSE06": {"on_each_member's_sign": {"agree": 2, "disagree": 0}, "on_each_pair's_order": {"agree": 1, "disagree": 0}, "mean_difference": -0.05, "mean_absolute_difference_as_percent_of_the_mean_size": 8.2, "mean_absolute_difference_in_changes_between_members_as_percent_of_their_mean_size": 35.6}, "r²SCAN+rVV10 against HSE06": {"on_each_member's_sign": {"agree": 2, "disagree": 0}, "on_each_pair's_order": {"agree": 1, "disagree": 0}, "mean_difference": -0.215, "mean_absolute_difference_as_percent_of_the_mean_size": 15.5, "mean_absolute_difference_in_changes_between_members_as_percent_of_their_mean_size": 67.1}, "RPBE against HSE06": {"on_each_member's_sign": {"agree": 2, "disagree": 0}, "on_each_pair's_order": {"agree": 1, "disagree": 0}, "mean_difference": 0.51, "mean_absolute_difference_as_percent_of_the_mean_size": 32.2, "mean_absolute_difference_in_changes_between_members_as_percent_of_their_mean_size": 43.8}}}, {"quantity": "the reverse barrier, in eV", "methods_and_checks": ["Plane-wave PAW DFT, with waves that fade out about a cutoff of 510 eV and end at 561, the one k-point (¼, ¼, ¼) and 0.01 eV of Gaussian smearing. A learned potential proposed each route, and r²SCAN and HSE06 each relaxed its ends and its elastic band, unless a member's note says otherwise. The other hybrids are single points on HSE06's path, and the other functionals on r²SCAN's. Each member has its own lowest route, so the partner atoms can differ, as well as what the series changes. A route has a start and an end. Each is this route's own local minimum, with the reactants or the products side by side, and their lowest form can lie well under it. A site alone was relaxed once from the clean stack's structure, with no search for lower forms. Against 10 measured activation energies of H₂'s reaction with dangling bonds and of the H's loss, with zero-point terms, HSE06 was 0.35 eV off on average (16% of their size). That missed our marks, but beat predicting no change between like cases. The others' mean misses were: HISS 0.36 eV (17%), r²SCAN 0.39 eV (18%). At the Si and Ge of a channel, its barriers counted from H₂ in the gas were on average 0.33 eV too low (21%), and its energies to free an H atom 0.48 eV too high (18%). Some of the measured barriers count from H₂ dissolved in the oxide, which could move that first error by 0.1 eV (6%) either way. Those are all in Si, SiGe, SiC or SiO₂, and no other material's, passivant's or step's energy was checked."], "members": [{"member": "H₂", "note": "In HSE06 and r²SCAN the H that is given off ends bonded to In87, and not as a free atom. In r²SCAN the program warned that an end may lie above its minimum, which would make the barrier from it too low. In r²SCAN the path dips at least 0.05 eV under its end on that side of the top, so the barrier from that dip is higher.", "HSE06": 0.24, "HISS": 0.36, "LC-ωPBE": 0.56, "r²SCAN": 0.15, "r²SCAN+rVV10": 0.15, "RPBE": 0.02}, {"member": "NH₃", "note": "In HSE06 and r²SCAN the H that is given off ends bonded to As76 and In87, and not as a free atom. In r²SCAN another route's start, with the reactants placed otherwise, lies 0.06 eV under this one's, so the barrier from there is that much higher. The two paths differ in whether In88–O95 changes, so some of the functionals' spread may come from that.", "HSE06": 0.92, "HISS": 0.98, "LC-ωPBE": 0.95, "r²SCAN": 0.86, "r²SCAN+rVV10": 0.86, "RPBE": 0.8}], "agreement": {"margin": 0.05, "all methods": {"on_each_member's_sign": {"agree": 1, "disagree": 0, "too_close_to_tell": 1}, "on_each_pair's_order": {"agree": 1, "disagree": 0}}, "HISS against HSE06": {"on_each_member's_sign": {"agree": 2, "disagree": 0}, "on_each_pair's_order": {"agree": 1, "disagree": 0}, "mean_difference": 0.09, "mean_absolute_difference_as_percent_of_the_mean_size": 15.5, "mean_absolute_difference_in_changes_between_members_as_percent_of_their_mean_size": 8.8}, "LC-ωPBE against HSE06": {"on_each_member's_sign": {"agree": 2, "disagree": 0}, "on_each_pair's_order": {"agree": 1, "disagree": 0}, "mean_difference": 0.175, "mean_absolute_difference_as_percent_of_the_mean_size": 30.2, "mean_absolute_difference_in_changes_between_members_as_percent_of_their_mean_size": 42.6}, "r²SCAN against HSE06": {"on_each_member's_sign": {"agree": 2, "disagree": 0}, "on_each_pair's_order": {"agree": 1, "disagree": 0}, "mean_difference": -0.075, "mean_absolute_difference_as_percent_of_the_mean_size": 12.9, "mean_absolute_difference_in_changes_between_members_as_percent_of_their_mean_size": 4.4}, "r²SCAN+rVV10 against HSE06": {"on_each_member's_sign": {"agree": 2, "disagree": 0}, "on_each_pair's_order": {"agree": 1, "disagree": 0}, "mean_difference": -0.075, "mean_absolute_difference_as_percent_of_the_mean_size": 12.9, "mean_absolute_difference_in_changes_between_members_as_percent_of_their_mean_size": 4.4}, "RPBE against HSE06": {"on_each_member's_sign": {"agree": 1, "disagree": 0, "too_close_to_tell": 1}, "on_each_pair's_order": {"agree": 1, "disagree": 0}, "mean_difference": -0.17, "mean_absolute_difference_as_percent_of_the_mean_size": 29.3, "mean_absolute_difference_in_changes_between_members_as_percent_of_their_mean_size": 14.7}}}]}